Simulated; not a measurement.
{"formula": "CuCoSnS4", "space_group": "Imma", "property": "lattice thermal conductivity", "of": {"temperature_K": 600}, "method": {"name": "the phonons' Boltzmann equation with three-phonon, four-phonon and isotope scattering, and wave-like tunnelling between branches, on forces from r²SCAN", "program": "The DFT code, phono3py 4.13 and FourPhonon 1.3, with our own scripts for the force constants", "known_error": "In our test of r²SCAN near 300 K on 44 crystals that are bonded in three dimensions, it lay typically 13% above single crystals' measured values and 50% above polycrystals', and one in ten was off by a factor of 2."}, "notes": ["The crystal is taken as perfectly ordered, and any mixing of its elements on one kind of site, as in a solid solution, would usually lower the conductivity, and greatly if their masses differ widely.", "The conductivity is a mean over directions, for the perfect lattice as it is at 0 K, whether or not that survives to this temperature.", "The force constants were fitted to the forces in 100 randomly displaced supercells, with Born charges found by perturbation theory with r²SCAN.", "The strongest bonds set the cubic forces' share, which says little of a loosely held atom.", "The carriers' medians are weighted by the heat that each mode carries, and that of the free path needn't be the product of the other two. These medians follow whichever modes still carry the heat, so more scattering can raise them.", "Branches are counted from the lowest at each wavevector.", "The phonons' mesh has 630 wavevectors, and a listed mode's share of the heat is that of all its equivalent wavevectors together. The modes nearest Γ also stand for the longer waves that the mesh misses, so their shares, and those of the lowest frequencies, depend on the mesh.", "Tunnelling between branches is in the conductivity, and is left out of the shares of the heat and of the medians.", "An element's sites are numbered in the order in which the structure lists them.", "Wavevectors q are in the reciprocal axes of the conventional cell.", "The values leave out spin–orbit coupling.", "The remaining notes are on the crystal's structure and ground state.", "r²SCAN puts Cu's and Ag's filled d levels too high, so such a compound's gap is typically 0.6 to 1.1 eV too narrow, and can close."], "values": {"conductivity_W_per_m_K": 3.5, "conductivity_by_axis_W_per_m_K": {"a": 3.7, "b": 3.5, "c": 3.4}, "isotopically_pure_conductivity_W_per_m_K": 3.5, "conductivity_in_100_nm_grains_W_per_m_K": 2.2, "conductivity_by_axis_within_one_100_nm_grain_W_per_m_K": {"a": 2.4, "b": 2.2, "c": 2.0}, "frequency_below_which_heat_is_carried_in_100_nm_grains_cm-1": {"50%": 57, "90%": 171}, "percent_of_heat_by_the_lowest_three_branches_in_100_nm_grains": 77, "lattice_thermal_diffusivity_mm2_per_s": 1.6, "isochoric_heat_capacity_MJ_per_m3_K": 2.25, "heat_carriers": {"median_free_path_nm": 57, "median_speed_km_per_s": 2.9, "median_lifetime_ps": 17, "percent_of_heat_capacity_that_carries_half_the_heat": 0.39}, "frequency_below_which_heat_is_carried_cm-1": {"50%": 46, "90%": 130}, "percent_of_heat_by_frequency_cm-1": {"0 to 25": 14, "25 to 50": 45, "50 to 75": 25, "75 to 100": 4, "100 to 125": 2, "125 to 150": 3, "150 to 175": 2, "175 to 200": 1, "200 to 225": 1, "over 225": 5}, "percent_of_heat_by_branch": {"1": 31, "2": 36, "3": 19, "4": 1, "5": 0, "6": 0, "7 to 42": 13}, "modes_that_carry_the_most_heat": [{"branch": 2, "at": "q = (0, 1/7, 0)", "equivalent_wavevectors": 2, "frequency_cm-1": 23, "speed_km_per_s": 3.4, "lifetime_ps": 83, "percent_of_heat": 3.2}, {"branch": 3, "at": "q = (1/9, 0, 0)", "equivalent_wavevectors": 2, "frequency_cm-1": 31, "speed_km_per_s": 5.7, "lifetime_ps": 40, "percent_of_heat": 3.1}, {"branch": 3, "at": "q = (1/9, 0, 1/5)", "equivalent_wavevectors": 4, "frequency_cm-1": 50, "speed_km_per_s": 5.6, "lifetime_ps": 17, "percent_of_heat": 2.8}, {"branch": 3, "at": "q = (0, 0, 1/5)", "equivalent_wavevectors": 2, "frequency_cm-1": 37, "speed_km_per_s": 5.5, "lifetime_ps": 28, "percent_of_heat": 2.7}, {"branch": 2, "at": "q = (1/9, 1/7, 1/5)", "equivalent_wavevectors": 8, "frequency_cm-1": 37, "speed_km_per_s": 3.3, "lifetime_ps": 27, "percent_of_heat": 2.7}, {"branch": 1, "at": "q = (1/9, 1/7, 0)", "equivalent_wavevectors": 4, "frequency_cm-1": 29, "speed_km_per_s": 3.3, "lifetime_ps": 47, "percent_of_heat": 2.7}, {"branch": 1, "at": "q = (0, 0, 1/5)", "equivalent_wavevectors": 2, "frequency_cm-1": 23, "speed_km_per_s": 3.2, "lifetime_ps": 78, "percent_of_heat": 2.6}, {"branch": 2, "at": "q = (1/9, 0, 0)", "equivalent_wavevectors": 2, "frequency_cm-1": 19, "speed_km_per_s": 3.5, "lifetime_ps": 89, "percent_of_heat": 2.6}], "heat_capacity_weighted_anharmonic_linewidth_percent_of_frequency": 3.8, "cubic_forces_at_classical_thermal_displacements_percent_of_harmonic": 22, "four_phonon_percent_of_heat_carrying_phonons_scattering": 12, "tunnelling_percent_of_conductivity": 7}, "structure": {"cell": {"a": 7.002, "b": 7.135, "c": 9.988}, "sites": [["Cu", "4e", 0, 0.25, 0.6321], ["Co", "4c", 0.25, 0.25, 0.25], ["Sn", "4a", 0, 0, 0], ["S", "8h", 0, 0.0318, 0.2519], ["S", "8i", 0.2454, 0.25, 0.4804]], "relaxed_in": "r²SCAN", "starting_structure": "a calculated one from the Alexandria database"}, "ground_state": {"method": "r²SCAN", "program": "dft", "energy_above_hull_meV_per_atom": 3, "magnetic_order": "none"}, "notes_on_the_results": {"notes": ["The conductivity would be 14% higher without four-phonon scattering, and unchanged in the relaxation-time approximation.", "Our own correction for the longest sound waves, which phono3py's mesh samples poorly, gives 16% of the conductivity.", "The grains' walls are taken to scatter every phonon. The conductivity in grains includes 0.25 W/(m K) of tunnelling, which was calculated again with the walls' scattering added to the modes' widths. The values by axis within one grain include tunnelling.", "Tunnelling isn't calculated again for the mean values without four-phonon scattering and with one isotope of each element, but is held at 0.25 W/(m K).", "By the fitted force constants, the lowest optical mode at Γ is 80 cm⁻¹, moving the atoms mostly along a, with 82% of its kinetic energy on Sn and 16% on S (14% on S2); and the lowest mode of the waves that double the cell, at q = (1/2, 0, 1/2), is 56 cm⁻¹, moving the atoms mostly along b, with 63% of its kinetic energy on Sn, 23% on S (18% on S2) and 11% on Cu. A mode can be low because its atoms are heavy, so these shares needn't show which atom is held most loosely.", "A separate calculation of its harmonic spectrum, by frozen waves, found no imaginary mode at its own wavevectors."]}, "run_times": {"this_property": ["Drawing of randomly displaced supercells: 2 s on 4 vCPUs (AMD EPYC).", "r²SCAN single point, 104 runs: from 8 s (56 atoms, 9 k-points) to 30 s (70 atoms, 12 k-points) on 16 vCPUs, summing to 30 min.", "r²SCAN DFPT permittivity and Born charges with their ground state (14 atoms, 5×5×5 k-mesh, further k-points of its own for the field's response): 45 s on 16 vCPUs (AMD EPYC).", "phono3py and FourPhonon, phonon Boltzmann transport with three-phonon scattering and randomly sampled four-phonon processes, after a fit of force constants to given forces (14 atoms, 630 three-phonon q-points): 4.8 min on 16 vCPUs (AMD EPYC).", "Together these used 9.4 vCPU-hours."]}}